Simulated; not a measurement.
{"series": "on several surfaces: first GaMe₃ binds at X–H and loses Me as CH₄; then the grafted group loses Me as CH₄ to another X–H; and in this step the grafted group loses Me as CH₄ to another X–H", "what_changes": "the surface", "about": "These values are gathered from the members' own records, and the series may have further members that aren't given here. A pair of members is compared in the methods that have both. The methods disagree on it if two put it in opposite orders, each by more than any stated margin, and it's otherwise too close to tell if one is within that margin. Signs are counted likewise. A percentage is null where the mean size is within the margin. Agreement between methods doesn't show that they're right.", "quantities": [{"quantity": "the barrier from the lowest earlier minimum on the surface to the saddle, in eV", "methods_and_checks": ["Plane-wave PAW DFT on slabs in VASP 6.6.1, with no zero-point terms. A learned potential proposed the structures, r²SCAN+rVV10 converged them, and any other method is a single point on those. This sort of step missed our check against measurements. Against 4 measured apparent activation energies, of silanes with silica's OH and of water with Al–CH₃, with zero-point terms added, r²SCAN+rVV10 was off by 0.27 eV on average (31% of their mean size), and too low in 2. On the same structures the error was 0.26 eV (30%) in HSE06-D3(BJ), 0.28 eV (33%) in rev-vdW-DF2, 0.48 eV (56%) in RPBE. Of 5 differences over 0.3 eV between those cases, r²SCAN+rVV10 had the right sign in 3, and was off by 0.45 eV (55%) on average. One reference was measured in supercritical CO₂, and one is our slope through two measured rates. No barrier of a metal precursor, or on a nitride, was checked. As a rough test of energies, one molecule's ligand exchanges in r²SCAN+rVV10 released this share of a whole cycle's measured heat, which includes the film's condensation: 72% for Al₂O₃. These checks, and any counts of repeated searches, are from calculations in our DFT code, another code. On our DFT code's structures for 81 cases, VASP's barriers and energies differed from that code's by a mean 0.016 eV in r²SCAN+rVV10 (1.4% of their mean size), by 0.009 eV or less in HSE06-D3(BJ) and RPBE (under 1%), and by 0.031 eV in rev-vdW-DF2 (3%). In the 38 quickest of 64 cases that were repeated whole, r²SCAN+rVV10's values differed by a median 0.013 eV (1%). But three of those searches ended with another path or site, and had values up to fourfold, or 1.5 eV, apart. RPBE has no dispersion term, so can put a state that dispersion binds, as it does a large adsorbed molecule, far too high. The methods' agreement is therefore also counted without it."], "members": [{"member": "hydroxylated monoclinic HfO₂(001), with 7.6 bridging OH per nm²", "note": "Its own record lists a doubt. Its step draws two distant sites together, and its energies may be far lower at a closer pair.", "r²SCAN+rVV10": 2.38, "HSE06-D3(BJ)": 2.45, "rev-vdW-DF2": 2.29, "RPBE": 2.17}, {"member": "hydroxylated α-Al₂O₃(0001), with 15.3 bridging OH per nm²", "r²SCAN+rVV10": 1.61, "HSE06-D3(BJ)": 1.66, "rev-vdW-DF2": 1.57, "RPBE": 1.69}], "agreement": {"margin": 0.03, "all methods but RPBE": {"on_each_member's_sign": {"agree": 2, "disagree": 0}, "on_each_pair's_order": {"agree": 1, "disagree": 0}}, "all methods": {"on_each_member's_sign": {"agree": 2, "disagree": 0}, "on_each_pair's_order": {"agree": 1, "disagree": 0}}, "HSE06-D3(BJ) against r²SCAN+rVV10": {"on_each_member's_sign": {"agree": 2, "disagree": 0}, "on_each_pair's_order": {"agree": 1, "disagree": 0}, "mean_difference": 0.06, "mean_absolute_difference_as_percent_of_the_mean_size": 3.0, "mean_absolute_difference_in_changes_between_members_as_percent_of_their_mean_size": 2.6}, "rev-vdW-DF2 against r²SCAN+rVV10": {"on_each_member's_sign": {"agree": 2, "disagree": 0}, "on_each_pair's_order": {"agree": 1, "disagree": 0}, "mean_difference": -0.065, "mean_absolute_difference_as_percent_of_the_mean_size": 3.3, "mean_absolute_difference_in_changes_between_members_as_percent_of_their_mean_size": 6.5}, "RPBE against r²SCAN+rVV10": {"on_each_member's_sign": {"agree": 2, "disagree": 0}, "on_each_pair's_order": {"agree": 1, "disagree": 0}, "mean_difference": -0.065, "mean_absolute_difference_as_percent_of_the_mean_size": 7.3, "mean_absolute_difference_in_changes_between_members_as_percent_of_their_mean_size": 37.7}}}, {"quantity": "the largest rise on the whole way from the reactants to the products, any desorption included, in eV", "methods_and_checks": ["Plane-wave PAW DFT on slabs in VASP 6.6.1, with no zero-point terms. A learned potential proposed the structures, r²SCAN+rVV10 converged them, and any other method is a single point on those. This sort of step missed our check against measurements. Against 4 measured apparent activation energies, of silanes with silica's OH and of water with Al–CH₃, with zero-point terms added, r²SCAN+rVV10 was off by 0.27 eV on average (31% of their mean size), and too low in 2. On the same structures the error was 0.26 eV (30%) in HSE06-D3(BJ), 0.28 eV (33%) in rev-vdW-DF2, 0.48 eV (56%) in RPBE. Of 5 differences over 0.3 eV between those cases, r²SCAN+rVV10 had the right sign in 3, and was off by 0.45 eV (55%) on average. One reference was measured in supercritical CO₂, and one is our slope through two measured rates. No barrier of a metal precursor, or on a nitride, was checked. As a rough test of energies, one molecule's ligand exchanges in r²SCAN+rVV10 released this share of a whole cycle's measured heat, which includes the film's condensation: 72% for Al₂O₃. These checks, and any counts of repeated searches, are from calculations in our DFT code, another code. On our DFT code's structures for 81 cases, VASP's barriers and energies differed from that code's by a mean 0.016 eV in r²SCAN+rVV10 (1.4% of their mean size), by 0.009 eV or less in HSE06-D3(BJ) and RPBE (under 1%), and by 0.031 eV in rev-vdW-DF2 (3%). In the 38 quickest of 64 cases that were repeated whole, r²SCAN+rVV10's values differed by a median 0.013 eV (1%). But three of those searches ended with another path or site, and had values up to fourfold, or 1.5 eV, apart. RPBE has no dispersion term, so can put a state that dispersion binds, as it does a large adsorbed molecule, far too high. The methods' agreement is therefore also counted without it."], "members": [{"member": "hydroxylated monoclinic HfO₂(001), with 7.6 bridging OH per nm²", "note": "Its own record lists a doubt. Its step draws two distant sites together, and its energies may be far lower at a closer pair.", "r²SCAN+rVV10": 2.38, "HSE06-D3(BJ)": 2.45, "rev-vdW-DF2": 2.29, "RPBE": 2.17}, {"member": "hydroxylated α-Al₂O₃(0001), with 15.3 bridging OH per nm²", "r²SCAN+rVV10": 1.61, "HSE06-D3(BJ)": 1.66, "rev-vdW-DF2": 1.57, "RPBE": 1.69}], "agreement": {"margin": 0.03, "all methods but RPBE": {"on_each_member's_sign": {"agree": 2, "disagree": 0}, "on_each_pair's_order": {"agree": 1, "disagree": 0}}, "all methods": {"on_each_member's_sign": {"agree": 2, "disagree": 0}, "on_each_pair's_order": {"agree": 1, "disagree": 0}}, "HSE06-D3(BJ) against r²SCAN+rVV10": {"on_each_member's_sign": {"agree": 2, "disagree": 0}, "on_each_pair's_order": {"agree": 1, "disagree": 0}, "mean_difference": 0.06, "mean_absolute_difference_as_percent_of_the_mean_size": 3.0, "mean_absolute_difference_in_changes_between_members_as_percent_of_their_mean_size": 2.6}, "rev-vdW-DF2 against r²SCAN+rVV10": {"on_each_member's_sign": {"agree": 2, "disagree": 0}, "on_each_pair's_order": {"agree": 1, "disagree": 0}, "mean_difference": -0.065, "mean_absolute_difference_as_percent_of_the_mean_size": 3.3, "mean_absolute_difference_in_changes_between_members_as_percent_of_their_mean_size": 6.5}, "RPBE against r²SCAN+rVV10": {"on_each_member's_sign": {"agree": 2, "disagree": 0}, "on_each_pair's_order": {"agree": 1, "disagree": 0}, "mean_difference": -0.065, "mean_absolute_difference_as_percent_of_the_mean_size": 7.3, "mean_absolute_difference_in_changes_between_members_as_percent_of_their_mean_size": 37.7}}}, {"quantity": "the reaction energy, in eV", "methods_and_checks": ["Plane-wave PAW DFT on slabs in VASP 6.6.1, with no zero-point terms. A learned potential proposed the structures, r²SCAN+rVV10 converged them, and any other method is a single point on those. This sort of step missed our check against measurements. Against 4 measured apparent activation energies, of silanes with silica's OH and of water with Al–CH₃, with zero-point terms added, r²SCAN+rVV10 was off by 0.27 eV on average (31% of their mean size), and too low in 2. On the same structures the error was 0.26 eV (30%) in HSE06-D3(BJ), 0.28 eV (33%) in rev-vdW-DF2, 0.48 eV (56%) in RPBE. Of 5 differences over 0.3 eV between those cases, r²SCAN+rVV10 had the right sign in 3, and was off by 0.45 eV (55%) on average. One reference was measured in supercritical CO₂, and one is our slope through two measured rates. No barrier of a metal precursor, or on a nitride, was checked. As a rough test of energies, one molecule's ligand exchanges in r²SCAN+rVV10 released this share of a whole cycle's measured heat, which includes the film's condensation: 72% for Al₂O₃. These checks, and any counts of repeated searches, are from calculations in our DFT code, another code. On our DFT code's structures for 81 cases, VASP's barriers and energies differed from that code's by a mean 0.016 eV in r²SCAN+rVV10 (1.4% of their mean size), by 0.009 eV or less in HSE06-D3(BJ) and RPBE (under 1%), and by 0.031 eV in rev-vdW-DF2 (3%). In the 38 quickest of 64 cases that were repeated whole, r²SCAN+rVV10's values differed by a median 0.013 eV (1%). But three of those searches ended with another path or site, and had values up to fourfold, or 1.5 eV, apart. RPBE has no dispersion term, so can put a state that dispersion binds, as it does a large adsorbed molecule, far too high. The methods' agreement is therefore also counted without it."], "members": [{"member": "hydroxylated monoclinic HfO₂(001), with 7.6 bridging OH per nm²", "note": "Its own record lists a doubt. Its step draws two distant sites together, and its energies may be far lower at a closer pair.", "r²SCAN+rVV10": 1.37, "HSE06-D3(BJ)": 1.29, "rev-vdW-DF2": 1.13, "RPBE": 0.23}, {"member": "hydroxylated α-Al₂O₃(0001), with 15.3 bridging OH per nm²", "r²SCAN+rVV10": 0.56, "HSE06-D3(BJ)": 0.55, "rev-vdW-DF2": 0.49, "RPBE": 0.21}], "agreement": {"margin": 0.03, "all methods but RPBE": {"on_each_member's_sign": {"agree": 2, "disagree": 0}, "on_each_pair's_order": {"agree": 1, "disagree": 0}}, "all methods": {"on_each_member's_sign": {"agree": 2, "disagree": 0}, "on_each_pair's_order": {"agree": 0, "disagree": 0, "too_close_to_tell": 1}}, "HSE06-D3(BJ) against r²SCAN+rVV10": {"on_each_member's_sign": {"agree": 2, "disagree": 0}, "on_each_pair's_order": {"agree": 1, "disagree": 0}, "mean_difference": -0.045, "mean_absolute_difference_as_percent_of_the_mean_size": 4.7, "mean_absolute_difference_in_changes_between_members_as_percent_of_their_mean_size": 8.6}, "rev-vdW-DF2 against r²SCAN+rVV10": {"on_each_member's_sign": {"agree": 2, "disagree": 0}, "on_each_pair's_order": {"agree": 1, "disagree": 0}, "mean_difference": -0.155, "mean_absolute_difference_as_percent_of_the_mean_size": 16.1, "mean_absolute_difference_in_changes_between_members_as_percent_of_their_mean_size": 21.0}, "RPBE against r²SCAN+rVV10": {"on_each_member's_sign": {"agree": 2, "disagree": 0}, "on_each_pair's_order": {"agree": 0, "disagree": 0, "too_close_to_tell": 1}, "mean_difference": -0.745, "mean_absolute_difference_as_percent_of_the_mean_size": 77.2, "mean_absolute_difference_in_changes_between_members_as_percent_of_their_mean_size": 97.5}}}]}